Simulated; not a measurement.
{"formula": "Na2Mn2Si2O7", "space_group": "P2_1/c", "property": "magnetic ordering temperature, exchange couplings and magnons", "method": {"name": "r²SCAN+U (U = 1.7 eV on Mn) fit to collinear orders' energies, with a classical Monte Carlo", "program": "The DFT code and UppASD 6.0.2", "known_error": "On oxides and fluorides with a U it was mostly too low, and came within a quarter of the measured ordering temperature for 7 of 9 in our first test but only 1 of 11 in a second, where it gave 0.1 to 2 times the measured one, and it was far too high for a ferromagnetic iodide."}, "notes": ["These values belong to the calculated collinear order, which may well not be the real one, and another order would have others.", "The couplings are from the energies of collinear orders, with the relaxed crystal held. 23 runs were made, in cells of up to 104 atoms. The k-meshes have 8 to 16 points.", "The Curie–Weiss temperature is much rougher than an ordering temperature, and can have the wrong sign where couplings compete.", "A coupling's neighbours are the number of such pairs that an atom of its first site has, on average.", "With the same couplings, quantum spins S would have mean-field and Curie–Weiss temperatures (S + 1)/S times as large as these classical ones.", "With a U the couplings and magnons may still be too strong. Classical spins order too low, which can hide that in the temperature.", "An element's sites are numbered as they come in the structure.", "The remaining notes are on the crystal's structure and ground state.", "In our tests on oxides of divalent Mn or Ni, the gap in r²SCAN with a U was mostly too narrow, by up to 1.8 eV.", "r²SCAN+U can choose the wrong magnetic order, or give one to a crystal that really has none."], "caution": "Some of these results are doubtful; see the notes after them.", "structure": {"cell": {"a": 5.719, "b": 13.318, "c": 10.458, "beta": 123.27}, "sites": [["Na", "4e", 0.0532, 0.1645, 0.381], ["Na", "4e", 0.4128, 0.2472, 0.6933], ["Mn", "4e", 0.2189, 0.0802, 0.8822], ["Mn", "4e", 0.4317, 0.0075, 0.2925], ["Si", "4e", 0.1528, 0.6188, 0.4716], ["Si", "4e", 0.2667, 0.6676, 0.9508], ["O", "4e", 0.0204, 0.0598, 0.192], ["O", "4e", 0.042, 0.1648, 0.9762], ["O", "4e", 0.0592, 0.1556, 0.682], ["O", "4e", 0.3406, 0.709, 0.4593], ["O", "4e", 0.3381, 0.6344, 0.1183], ["O", "4e", 0.3932, 0.5392, 0.5917], ["O", "4e", 0.4863, 0.6162, 0.9183]], "relaxed_in": "r²SCAN+U (U = 1.7 eV on Mn)", "starting_structure": "a measured one from the Crystallography Open Database"}, "values": {"neel_temperature_K": 19, "mean_field_temperature_K": 71, "curie_weiss_temperature_K": -69, "model_keeps_the_order": true, "magnon_bandwidth_meV": 8.0, "fastest_magnon_speed_km_per_s": 2.9, "mean_spins_with_what_they_induce_μB": {"Mn1": 5.0, "Mn2": 5.0}, "chief_couplings": [{"pair": "Mn1–Mn2", "distance_Å": 3.33, "neighbours": 1, "spins": "opposed", "J_meV": -9.9}, {"pair": "Mn1–Mn2", "distance_Å": 3.56, "neighbours": 1, "spins": "opposed", "J_meV": -5.9}, {"pair": "Mn1–Mn2", "distance_Å": 3.89, "neighbours": 1, "spins": "opposed", "J_meV": -2.0}, {"pair": "Mn1–Mn2", "distance_Å": 5.36, "neighbours": 1, "spins": "opposed", "J_meV": -0.32}, {"pair": "Mn1–Mn1", "distance_Å": 3.5, "neighbours": 1, "spins": "parallel", "J_meV": 1.4}, {"pair": "Mn1–Mn1", "distance_Å": 4.87, "neighbours": 1, "spins": "parallel", "J_meV": -0.32}, {"pair": "Mn2–Mn2", "distance_Å": 3.97, "neighbours": 1, "spins": "parallel", "J_meV": 0.6}, {"pair": "Mn2–Mn2", "distance_Å": 5.36, "neighbours": 1, "spins": "parallel", "J_meV": -0.9}]}, "measured": ["Measured on Na2Mn2Si2O7 (phase not stated): Néel temperature 26 K."], "ground_state": {"method": "r²SCAN+U", "program": "dft", "energy_above_hull_meV_per_atom": 3, "magnetic_order": "antiferromagnetic"}, "notes_on_the_results": {"notes": ["They are fitted to E = −Σ J e·e over pairs of unit vectors, so a positive J favours parallel spins. There are 16 couplings, out to 6.8 Å, which take in those of longer bonds. Of the couplings, 8 are too small to tell from none, and taken as none. The fit has no separate term for one bond within that reach, at 6.83 Å, so its coupling is either missing or taken in by others. The fit misses the energies by 0.10 meV per spin, where those energies span 18 meV per spin. With only 8 of the couplings it misses by 0.20, so the others may be standing in for something else, and the results are rough.", "All of one atom's couplings add up to: Mn1 +19.1, Mn2 +17.8 meV. In such a sum each counts as positive where it favours this order. In the model, parallel spins lie 18 meV per spin above this order, with the structure held.", "In the model this order is stable against every small turn, so no spiral, canting or other order lies lower.", "In one direction its order has next to no stiffness, since its layers or chains are hardly coupled or since couplings cancel, and a lone layer or chain of such spins never quite orders. So the Monte Carlo's figure is only an estimate: the temperature at which the order spreads across the finite sample that was simulated, or across one of its layers. Whether and where the real crystal orders would depend on its anisotropy and on quantum fluctuations, which are left out.", "The magnons are from linear spin-wave theory without anisotropy. The long waves' speed in the slowest direction couldn't be settled."]}, "run_times": {"this_property": ["r²SCAN+U single point, 23 runs (spin-polarised): from 17 s (52 atoms, 16 k-points) to 73 s (104 atoms, 12 k-points) on 16 vCPUs (AMD EPYC), summing to 14 min.", "UppASD, classical Heisenberg Monte Carlo temperature scan with the model's ground state and spin waves (8 spins and 24 couplings per cell, supercells of some thousands of spins): 31 s on 16 vCPUs (AMD EPYC).", "Together these used 3.8 vCPU-hours."]}}